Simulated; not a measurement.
{"formula": "TlAg2MnBr6", "space_group": "R3", "property": "orbital make-up of the electronic states", "method": {"name": "r²SCAN+U+rVV10 (U = 1.7 eV on Mn), with Löwdin's projections of the states", "program": "our DFT code", "known_error": "In our tests on eleven compounds of Cr to Ni, VASP's U, which acts on other orbitals than our DFT code's, gave the d states 1 to 9 points more of the valence edge, in one made the lowest empty state another band's, and moved the d states' centre up by up to 0.4 eV and the anion's p down by up to 0.6 in the five where those were compared, while another choice of orbitals often changes a share by 10 to 60% of itself."}, "notes": ["Our DFT code projects the states on free atoms' orbitals, made orthogonal by Löwdin's method, and our own script averages over energy, so counts and shares are approximate.", "A shell's centre is the mean energy of the middle 80% of its filled states, over all its element's atoms, and its marks are the means around their 10% and 90% points. Its count includes its share of the bonds, so a formally empty shell has one too.", "Energies are from the Fermi level, and states are counted down to −12 eV, or −17 for Tl 6s, Tl 6p and Br 4p. A shell may have gaps between its marks, so its centre is a mean and needn't be a level. Weight in a distant band can pull a mark far out, and the centre too.", "The U lowers the filled states of the shell that it acts on and raises the empty ones, so these figures depend on its size.", "Densities of states are of both spins, and are converged to about 5%, except beside narrow peaks and in dips. Those at the Fermi level are averaged over about 0.1 eV, so beside a steep edge they take in its tail.", "The rest of the states lies in shells that aren't named, such as most elements' outer s, or in no orbital, as between the atoms. Most metals' empty p shells aren't projected on, so their neighbours' counts and shares take in part of that weight.", "These states are calculated without spin–orbit coupling, which would split Br 4p and Tl 6p.", "The remaining notes are on the crystal's structure and ground state.", "r²SCAN+U+rVV10 can choose the wrong magnetic order, or give one to a crystal that really has none."], "caution": "The crystal's structure or ground state is in some doubt; see the notes after the results.", "structure": {"cell": {"a": 7.086, "c": 19.5}, "sites": [["Tl", "3a", 0, 0, 0], ["Ag", "3a", 0, 0, 0.1922], ["Ag", "3a", 0, 0, 0.7097], ["Mn", "3a", 0, 0, 0.5227], ["Br", "9b", 0.0077, 0.3349, 0.4541], ["Br", "9b", 0.0886, 0.7464, 0.2786]], "relaxed_in": "r²SCAN+U+rVV10 (U = 1.7 eV on Mn)", "starting_structure": "a calculated one from the Alexandria database"}, "values": {"filled_shells": {"Tl 6s": {"electrons_per_atom": 2.0, "centre_eV": -3.72, "lower_mark_eV": -5.2, "upper_mark_eV": -0.5}, "Tl 6p": {"electrons_per_atom": 0.9, "centre_eV": null, "lower_mark_eV": null, "upper_mark_eV": -1.4}, "Ag 4d": {"electrons_per_atom": 9.8, "centre_eV": -3.03, "lower_mark_eV": -4.3, "upper_mark_eV": -1.3}, "Mn 3d": {"electrons_per_atom": 5.2, "centre_eV": -3.66, "lower_mark_eV": -4.5, "upper_mark_eV": -1.6}, "Br 4p": {"electrons_per_atom": 5.5, "centre_eV": -2.45, "lower_mark_eV": -4.5, "upper_mark_eV": -0.7}}, "states_at_the_fermi_level_per_eV_per_atom": 0.49, "mean_states_per_eV_per_atom_in_ranges_from_the_fermi_level": {"−1.5 to 0 eV": 0.85, "−0.3 to 0 eV": 0.53, "0 to 0.3 eV": 0.33, "0 to 1.5 eV": 0.066}, "shares_at_the_fermi_level_percent": {"Br 4p": 67, "Ag 4d": 28, "Tl 6s": 2, "Mn 3d": 1, "the rest": 1}, "states_at_the_fermi_level_per_eV_per_atom_of_its_element": {"Tl 6s": 0.11, "Tl 6p": 0.012, "Ag 4d": 0.69, "Mn 3d": 0.064, "Br 4p": 0.55}}, "ground_state": {"method": "r²SCAN+U+rVV10", "program": "our DFT code", "energy_above_hull_meV_per_atom": 60, "magnetic_order": "antiferromagnetic", "kind_of_order_is_decided_in_this_method": false}, "notes_on_the_results": {"notes": ["Part of Tl 6p lies far down, among the s bands, which pull its lower mark down to −14.8 eV, and can pull its centre too, which comes out at −5.00 eV, so neither is given as a value.", "Within 1.5 eV of the Fermi level the density of states, per eV and atom and averaged over about 0.1 eV, is highest (1.64) at the lower end of that range. Within 1.5 eV of the Fermi level it is lowest (0.000) at the upper end of that range.", "The remaining notes are on the crystal's structure and ground state.", "The crystal's relaxation moved far from the starting structure.", "The crystal's relaxation began in space group P1 with 10 atoms in the primitive cell, and ended within 0.03 Å of the higher symmetry of space group R3.", "The magnetic order is undecided, since the lowest states are too close to rank with confidence.", "The electrons with a U may settle in several states, and this is the lowest that a search found in this cell.", "The crystal comes out as a metal with its U, which suits insulators: a U favours moments, and an order of charges or orbitals that would open a gap can be missed."]}, "run_times": {"this_property": ["Our DFT code, r²SCAN+U+rVV10 single point with density of states (20 atoms, 108 k-points, 605-point k-mesh for the density of states, spin-polarised): 20 min on 16 vCPUs (Intel Xeon)."]}}